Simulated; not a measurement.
{"formula": "Mg2PdO4", "space_group": "Cmmm", "property": "spin–orbit splittings at the band edges", "method": {"name": "r²SCAN with spin–orbit coupling", "program": "dft", "known_error": "In our tests on 11 semiconductors with no atom heavier than tellurium, r²SCAN's split-off energies were typically 5% under the measured ones (in Carrier and Wei, arXiv:cond-mat/0403409), while its gaps are usually too narrow, and its spin splittings have had only one test against measurement (Sakano et al., arXiv:1205.3005)."}, "notes": ["The bands, and so the gap, were made self-consistent with spin–orbit coupling, with no atom moved.", "The crystal has an inversion, which with time reversal keeps every level twofold, so no band's spins are split.", "Coordinates of k are in the reciprocal axes of the conventional cell.", "The remaining notes are on the crystal's structure and ground state.", "In our tests on compounds of Rh, Ir, Pd, Pt or Au with oxygen or a halogen, the gap in r²SCAN was typically 30 to 50% narrower than HSE06's, which may itself be too wide."], "structure": {"cell": {"a": 5.951, "b": 8.487, "c": 3.001}, "sites": [["Mg", "4e", 0.25, 0.25, 0], ["Pd", "2c", 0.5, 0, 0.5], ["O", "4g", 0.2777, 0, 0], ["O", "4j", 0, 0.2635, 0.5]], "relaxed_in": "r²SCAN", "starting_structure": "a guess, made by putting other elements into another crystal's structure, and relaxing or resizing it with learned potentials"}, "values": {"r²SCAN_gap_without_the_coupling_eV": 1.99, "r²SCAN_gap_with_the_coupling_eV": 1.99, "valence_top_at": "zone-boundary point k = (0, 1, 0)", "conduction_bottom_at": "zone-boundary point k = (0, 1, 0)", "valence_spin_splitting_meV": 0, "valence_spin_splitting_coefficient_α_eV_Å": 0, "conduction_spin_splitting_meV": 0, "conduction_spin_splitting_coefficient_α_eV_Å": 0}, "ground_state": {"method": "r²SCAN", "program": "dft", "energy_above_hull_meV_per_atom": 0, "magnetic_order": "none"}, "notes_on_the_results": {"notes": ["Without the coupling, neither edge is a threefold level that lies clear of the other bands, so no split-off energy is given."]}, "run_times": {"this_property": ["r²SCAN+SOC single point with band energies (7 atoms, 120 k-points, with a search for the band edges over many further k-points): 8 s on 16 vCPUs (AMD EPYC)."]}}